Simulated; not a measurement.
{"material": "amorphous Ta₂Zr₂O₉ on Ge", "family": "amorphous insulators on silicon, germanium and other cubic channels", "design": {"channel": "Ge", "host": "Ta", "guest": "Zr", "share": 0.5, "nitrogen": 0}, "what": "one cell of amorphous Ta₂Zr₂O₉", "formula": "Ta16Zr16O72", "method": "Quenched from the melt with the learned potential PET-MAD, which also gave the vibrations, and relaxed with its cell in r²SCAN (our DFT code). The gap with vibrations is from one snapshot, so its difference from the gap at rest is noisy. A gap is at Γ. It passes over one filled level for every 20 anions, and up to as many empty ones that are spread over fewer than ten atoms. The optical permittivity is from r²SCAN in VASP.", "check_against_measurements": {"summary": "This method failed its check, against internal photoemission from one group on 12 channels and photoemission from seven groups on silicon. Between channels, a change in the insulator's conduction edge over the channel's valence edge was 0.68 eV off (root mean square), where 0.5 was allowed and predicting no change gives 0.70. A change of insulator was 0.69 eV off for electrons, against 0.64, and 0.87 for holes, against 0.92. Without silica, both were about twice as far off as predicting no change. Against internal photoemission, the conduction edges of insulators other than silica lay 0.5 eV too low on silicon, on average, and 0.5 eV too high on germanium. Barriers for holes were 0.7 eV too high on average, and Al₂O₃'s and HfO₂'s on silicon 0.9 to 2.3 eV too high. Nine of the alloy channels weren't compared, SiGe among them. The channel's gap, which the barrier for electrons subtracts, is unchecked, as are the density, the permittivity and the bonds.", "properties": {}}, "caveats": ["By our own rule, a cell is partly crystallised if its cations' strongest Bragg peak is over half a perfect crystal's. Glassy ones have 0.15 to 0.4 of it, and some lie between.", "The hybrid's gaps of these glasses can miss those of real films by about 2 eV either way. Silica's is 9.9 eV against a measured 8.9 (Afanas'ev and Stesmans, 2000)."], "quench_ps": 13.8, "partly_crystallised": false, "density_g_cm3": 6.492, "optical_permittivity_zz": 4.305, "gap_ev": {"r2scan": 4.07, "hse06": 5.152, "dielectric_dependent_pbe0": 5.756, "dielectric_dependent_pbe0_with_vibrations": 5.363}, "cations": {"Ta": {"anions_around": 5.875, "median_bond_angstrom": 1.976}, "Zr": {"anions_around": 6.688, "median_bond_angstrom": 2.16}}, "largest_force_left_ev_angstrom": 0.027, "structure_from_learned_potential": {"lattice_angstrom": [[11.232, 0.0, 0.0], [0.0, 11.232, 0.0], [0.0, 0.0, 11.232]], "sites_fractional": [["O", 0.2687, 0.8762, 0.5114], ["Ta", 0.957, 0.961, 0.9737], ["Zr", 0.7288, 0.7649, 0.0787], ["O", 0.5184, 0.974, 0.8744], ["Ta", 0.4968, 0.6243, 0.9505], ["O", 0.072, 0.2986, 0.4611], ["O", 0.8136, 0.8448, 0.4888], ["Ta", 0.4691, 0.0148, 0.0217], ["O", 0.3967, 0.6641, 0.5557], ["O", 0.6629, 0.1876, 0.7752], ["Zr", 0.5392, 0.0073, 0.4649], ["O", 0.7857, 0.4499, 0.7165], ["O", 0.0732, 0.8352, 0.9877], ["O", 0.9121, 0.834, 0.8387], ["O", 0.3043, 0.9865, 0.0518], ["Zr", 0.2524, 0.833, 0.9147], ["O", 0.3292, 0.1671, 0.735], ["O", 0.5227, 0.6728, 0.3459], ["Zr", 0.3001, 0.991, 0.6713], ["O", 0.4955, 0.008, 0.6549], ["O", 0.9414, 0.3159, 0.9361], ["Ta", 0.3812, 0.7658, 0.4283], ["O", 0.4166, 0.7739, 0.9717], ["O", 0.0527, 0.512, 0.0836], ["O", 0.2747, 0.7077, 0.3109], ["O", 0.5526, 0.1613, 0.3271], ["O", 0.0979, 0.535, 0.3647], ["O", 0.9003, 0.2282, 0.668], ["O", 0.4432, 0.9085, 0.3573], ["O", 0.4958, 0.4621, 0.0824], ["Zr", 0.5571, 0.8368, 0.7448], ["Zr", 0.2774, 0.3284, 0.8148], ["Zr", 0.501, 0.2009, 0.6871], ["O", 0.5024, 0.4006, 0.316], ["O", 0.1968, 0.9683, 0.8113], ["O", 0.323, 0.4398, 0.6948], ["O", 0.9185, 0.9926, 0.6327], ["Zr", 0.3293, 0.6133, 0.7214], ["O", 0.0632, 0.7672, 0.4296], ["Ta", 0.433, 0.2825, 0.4155], ["O", 0.943, 0.5636, 0.8294], ["O", 0.6519, 0.7513, 0.9101], ["O", 0.6794, 0.9688, 0.3447], ["O", 0.9753, 0.4739, 0.5919], ["O", 0.0083, 0.6986, 0.2009], ["Zr", 0.6732, 0.7148, 0.4499], ["Ta", 0.7967, 0.4734, 0.5436], ["O", 0.2996, 0.226, 0.2758], ["O", 0.1875, 0.6061, 0.6024], ["Zr", 0.2058, 0.1253, 0.146], ["Ta", 0.0753, 0.3533, 0.0259], ["O", 0.3647, 0.5385, 0.9015], ["Zr", 0.045, 0.6516, 0.9542], ["Zr", 0.9715, 0.3917, 0.7691], ["O", 0.5642, 0.8275, 0.5416], ["Ta", 0.1715, 0.6169, 0.2093], ["O", 0.6013, 0.982, 0.1237], ["O", 0.7859, 0.3395, 0.4683], ["Zr", 0.763, 0.6041, 0.8354], ["O", 0.1804, 0.0066, 0.2774], ["O", 0.9822, 0.0894, 0.4446], ["O", 0.3023, 0.3728, 0.4563], ["O", 0.7187, 0.9393, 0.7314], ["O", 0.6407, 0.5002, 0.9164], ["Zr", 0.5688, 0.3356, 0.9849], ["Ta", 0.8244, 0.0166, 0.4293], ["O", 0.181, 0.6882, 0.832], ["O", 0.0519, 0.0663, 0.0581], ["Ta", 0.8682, 0.8326, 0.6793], ["O", 0.9429, 0.9193, 0.3169], ["O", 0.7102, 0.5164, 0.2454], ["Zr", 0.1802, 0.3594, 0.3273], ["Ta", 0.5577, 0.5377, 0.2348], ["O", 0.2536, 0.4745, 0.204], ["Ta", 0.0458, 0.1919, 0.5774], ["Ta", 0.0542, 0.6089, 0.5201], ["Ta", 0.7914, 0.0959, 0.7256], ["O", 0.3651, 0.8293, 0.745], ["O", 0.0855, 0.2761, 0.1822], ["O", 0.5259, 0.3139, 0.5545], ["O", 0.5721, 0.6703, 0.1098], ["Ta", 0.6684, 0.1173, 0.2168], ["O", 0.6524, 0.5566, 0.5158], ["O", 0.7375, 0.715, 0.6869], ["Zr", 0.1147, 0.9512, 0.4213], ["O", 0.4694, 0.3105, 0.839], ["O", 0.8808, 0.072, 0.8652], ["O", 0.9811, 0.7229, 0.6333], ["O", 0.1277, 0.4366, 0.8748], ["Ta", 0.9176, 0.7538, 0.3258], ["O", 0.5109, 0.6554, 0.7744], ["O", 0.4062, 0.1291, 0.5016], ["O", 0.4647, 0.1755, 0.0327], ["O", 0.117, 0.2801, 0.7094], ["O", 0.2149, 0.2572, 0.9908], ["O", 0.8335, 0.9158, 0.0715], ["O", 0.8148, 0.1291, 0.29], ["O", 0.676, 0.2371, 0.0997], ["O", 0.8676, 0.6209, 0.4404], ["O", 0.7171, 0.0854, 0.5435], ["O", 0.2088, 0.6843, 0.0638], ["O", 0.8464, 0.6605, 0.0039], ["O", 0.7561, 0.7515, 0.269], ["O", 0.1619, 0.0673, 0.5686]]}, "structure_after_r2scan": {"lattice_angstrom": [[11.745, -0.128, 0.314], [-0.128, 10.843, 0.259], [0.314, 0.259, 11.076]], "sites_fractional": [["O", 0.2608, 0.8628, 0.4965], ["Ta", 0.9543, 0.9825, 0.9627], ["Zr", 0.7183, 0.7838, 0.0764], ["O", 0.5222, 0.0241, 0.8707], ["Ta", 0.5032, 0.628, 0.9552], ["O", 0.0564, 0.3018, 0.4585], ["O", 0.816, 0.8478, 0.4882], ["Ta", 0.4636, 0.9797, 0.0232], ["O", 0.4065, 0.6689, 0.5675], ["O", 0.664, 0.2064, 0.7741], ["Zr", 0.5539, 0.0284, 0.4822], ["O", 0.7906, 0.4506, 0.7374], ["O", 0.0566, 0.8493, 0.9922], ["O", 0.9325, 0.8697, 0.8168], ["O", 0.2971, 0.9765, 0.0371], ["Zr", 0.2332, 0.8426, 0.9151], ["O", 0.3242, 0.1608, 0.7138], ["O", 0.522, 0.6567, 0.3516], ["Zr", 0.2878, 0.988, 0.6503], ["O", 0.4819, 0.0092, 0.6588], ["O", 0.927, 0.3112, 0.9463], ["Ta", 0.3749, 0.7577, 0.4311], ["O", 0.4394, 0.8095, 0.9708], ["O", 0.0535, 0.4799, 0.0767], ["O", 0.3027, 0.71, 0.2913], ["O", 0.5583, 0.147, 0.3179], ["O", 0.1169, 0.5277, 0.3843], ["O", 0.8947, 0.2433, 0.6607], ["O", 0.4866, 0.8791, 0.3929], ["O", 0.4815, 0.454, 0.0974], ["Zr", 0.5534, 0.8531, 0.756], ["Zr", 0.2553, 0.3048, 0.8003], ["Zr", 0.4996, 0.1847, 0.7255], ["O", 0.496, 0.3898, 0.3415], ["O", 0.1809, 0.9717, 0.7988], ["O", 0.3288, 0.4466, 0.7183], ["O", 0.9095, 0.022, 0.6084], ["Zr", 0.3231, 0.625, 0.7389], ["O", 0.0909, 0.7511, 0.3694], ["Ta", 0.4111, 0.2543, 0.4183], ["O", 0.9444, 0.5555, 0.8567], ["O", 0.6567, 0.7524, 0.9058], ["O", 0.686, 0.9545, 0.3497], ["O", 0.9788, 0.5012, 0.6128], ["O", 0.0003, 0.6709, 0.185], ["Zr", 0.6472, 0.76, 0.4293], ["Ta", 0.8045, 0.5066, 0.5628], ["O", 0.3181, 0.2349, 0.2738], ["O", 0.1947, 0.6196, 0.6085], ["Zr", 0.2542, 0.1387, 0.1368], ["Ta", 0.0662, 0.317, 0.0243], ["O", 0.36, 0.5737, 0.926], ["Zr", 0.0327, 0.647, 0.9818], ["Zr", 0.9645, 0.3827, 0.7768], ["O", 0.5965, 0.846, 0.5788], ["Ta", 0.1748, 0.6343, 0.2279], ["O", 0.5976, 0.9512, 0.1196], ["O", 0.7849, 0.3746, 0.4856], ["Zr", 0.7731, 0.5947, 0.8571], ["O", 0.1953, 0.008, 0.2639], ["O", 0.9896, 0.0904, 0.4146], ["O", 0.2879, 0.3381, 0.4761], ["O", 0.726, 0.9401, 0.7345], ["O", 0.6223, 0.497, 0.9204], ["Zr", 0.5444, 0.3233, 0.9993], ["Ta", 0.8349, 0.022, 0.4208], ["O", 0.1682, 0.6843, 0.8479], ["O", 0.0371, 0.112, 0.0209], ["Ta", 0.8811, 0.842, 0.6671], ["O", 0.948, 0.9117, 0.308], ["O", 0.6982, 0.4944, 0.226], ["Zr", 0.1814, 0.3542, 0.331], ["Ta", 0.5542, 0.5251, 0.2411], ["O", 0.2476, 0.4863, 0.2087], ["Ta", 0.0312, 0.1786, 0.5731], ["Ta", 0.0701, 0.6241, 0.5225], ["Ta", 0.7822, 0.1099, 0.7185], ["O", 0.3505, 0.8338, 0.7544], ["O", 0.1156, 0.2594, 0.1889], ["O", 0.5211, 0.234, 0.5505], ["O", 0.5679, 0.6731, 0.1121], ["Ta", 0.6686, 0.0951, 0.2076], ["O", 0.682, 0.6052, 0.5165], ["O", 0.796, 0.694, 0.7004], ["Zr", 0.1115, 0.9446, 0.4028], ["O", 0.4461, 0.2923, 0.8635], ["O", 0.869, 0.0883, 0.8532], ["O", 0.0156, 0.7842, 0.5875], ["O", 0.1166, 0.403, 0.8661], ["Ta", 0.9165, 0.7404, 0.3097], ["O", 0.5074, 0.6695, 0.7782], ["O", 0.3819, 0.0805, 0.4699], ["O", 0.4369, 0.1459, 0.078], ["O", 0.1057, 0.2578, 0.7006], ["O", 0.2252, 0.2514, 0.9839], ["O", 0.827, 0.9393, 0.0675], ["O", 0.8073, 0.13, 0.2752], ["O", 0.6605, 0.215, 0.0805], ["O", 0.9033, 0.6207, 0.4398], ["O", 0.7227, 0.0934, 0.5326], ["O", 0.1976, 0.7048, 0.0731], ["O", 0.8411, 0.6794, 0.0106], ["O", 0.7637, 0.7441, 0.2603], ["O", 0.1472, 0.0533, 0.556]]}, "run_times": ["r²SCAN and HSE06 on the channel's crystal in our DFT code (8 atoms): 44 s on 16 vCPUs (Intel Xeon).", "melt, quench and vibrations of the glass with PET-MAD, 6 runs (104 atoms): 978 to 2,252 s each on 4 vCPUs (AMD EPYC, Intel Xeon).", "r²SCAN relaxation of the glass in our DFT code, 6 runs (104 atoms): 138 to 628 s each on 16 vCPUs (AMD EPYC, Intel Xeon).", "levels of the glass in our DFT code, once with HSE06 and twice with dielectric-dependent PBE0, 6 runs (104 atoms): 210 to 450 s each on 16 vCPUs (AMD EPYC).", "melt and quench of the insulator on the channel with PET-MAD, 10 runs (221 atoms): 665 to 1,558 s each on 16 vCPUs (AMD EPYC, Intel Xeon).", "r²SCAN relaxation of the stack in our DFT code, 10 runs (221 atoms): 251 to 601 s each on 16 vCPUs (AMD EPYC, Intel Xeon)."]}